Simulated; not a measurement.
{"formula": "NaAgBr4", "space_group": "P2_1/c", "property": "refractive index and optical absorption", "method": {"name": "r²SCAN+rVV10 by independent particles, moved to HSE06's gap, without excitons, local fields, phonons or spin–orbit coupling", "program": "dft", "known_error": "In our tests on 54 crystals with direct gaps over 1.2 eV, it missed the refractive index measured below the gap by 3% on average, while Abbe numbers were about a quarter too high, and absorption near the edge was often only half the measured."}, "notes": ["The onsets share the error of HSE06's gap. In our tests on 80 compounds of Cu or Ag, HSE06 missed the measured gap by 0.35 eV on average, and was usually too narrow.", "Coordinates of k are in the reciprocal axes of the conventional cell."], "caution": "Some of these results are doubtful; see the notes after them.", "values": {"refractive_index_at_long_wavelengths": 2.74, "electronic_permittivity": 7.48, "refractive_index_at_589_nm": 2.52, "refractive_index_at_589_nm_by_polarisation": {"perpendicular to the ab plane": 3.11, "along b": 2.05, "along a": 2.27}, "birefringence_at_long_wavelengths": 0.563, "birefringence_at_589_nm": 1.056, "abbe_number": null, "onset_of_direct_absorption_at_1_per_μm_eV": 1.31, "onset_above_band_gap_eV": 0.22, "onset_of_direct_absorption_at_10_per_μm_eV": 1.66, "direct_absorption_at_589_nm_per_μm": 57, "efficiency_of_an_ideal_solar_cell_0.5_μm_thick_by_direct_absorption_percent": 27.3}, "structure": {"cell": {"a": 6.949, "b": 4.197, "c": 13.723, "beta": 122.75}, "sites": [["Na", "2a", 0, 0, 0], ["Ag", "2d", 0.5, 0, 0.5], ["Br", "4e", 0.0768, -0.0047, 0.378], ["Br", "4e", 0.4948, 0.6461, 0.6447]], "relaxed_in": "r²SCAN+rVV10", "starting_structure": "a calculated one from the Alexandria database"}, "ground_state": {"method": "r²SCAN+rVV10", "program": "dft", "energy_above_hull_meV_per_atom": 42, "magnetic_order": "none"}, "notes_on_the_results": {"notes": ["Every transition is moved up by 0.60 eV, which makes the least direct gap 1.16 eV, as in HSE06. The band gap in HSE06 is 1.09 eV, and without phonons nothing is absorbed between the two.", "The transition across r²SCAN+rVV10's least direct gap, at the zone-boundary point k = (0.5, 0, −1), is forbidden or nearly so: its Kane energy 2|p|²/m is under 0.01 eV. The first transition at that point whose mean Kane energy is 1 eV or more lies 2.05 eV higher.", "Some polarisation reaches 1 per μm at 1.26 eV, and at 1.56 eV all of them do, a spread of 0.30 eV. The first polarisation lies nearly perpendicular to the ab plane and the last perpendicular to the bc plane, 67° apart.", "Up to 8 eV, the mean ε₂, smoothed by 0.1 eV, has peaks of 16 at 2.0 eV and 4.1 at 3.8 eV.", "Light of 589 nm lies above the direct gap, so the index there is the real part of a complex one, which we haven't tested and which can change fast with the wavelength. The mean index doesn't rise from 656 nm to 486, where it is 3.87 and 1.37, so it has no Abbe number.", "Sunlight (AM1.5G) offers 44.3 mA/cm² above the band gap of 1.09 eV, of which a film 500 nm thick on a mirror, with no reflection at its front, absorbs 37.2 by direct transitions. With only the radiative loss of a perfect absorber with that gap, a film's efficiency would be 27.3%. That is as uncertain as the absorption near the edge.", "The shift exceeds the gap that it corrects, so the strength of the absorption near the edge is uncertain. Local fields would lower the index and the absorption most for light polarised perpendicular to its layers. In our tests on four layered semiconductors, that index less the one within the layers was 0.2 to 0.6 too high, so a large birefringence may be half the real one, and a small one many times too small or of the wrong sign.", "The remaining notes are on the crystal's structure and ground state.", "At its size, the gap in r²SCAN+rVV10 is typically 20 to 40% too narrow, by our tests, and can be under half the real one."]}, "run_times": {"this_property": ["HSE06 single point with band energies (12 atoms, 48 k-points, bands at 2 k-points): 28 s on 16 vCPUs (Intel Xeon).", "r²SCAN+rVV10 single point with independent-particle optics (12 atoms, 100 k-points, 50-point k-mesh for the optics, 117 bands, k·p interpolation between the k-points): 31 s on 16 vCPUs (Intel Xeon).", "r²SCAN+rVV10 single point with independent-particle optics (12 atoms, 100 k-points, 1 k-point for the optics, 19 empty bands): 16 s on 16 vCPUs (Intel Xeon).", "Together these used 20 vCPU-minutes."]}}